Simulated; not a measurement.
{"formula": "Gd3CuO6", "space_group": "P-1", "property": "vacancy", "of": {"defect": "Gd vacancy", "site": ["Gd", "2i", 0.3907, 0.4716, 0.728], "charge": 0}, "method": {"name": "r²SCAN supercell, relaxed in a fixed cell", "program": "our DFT code", "known_error": "In 25 pure metals the vacancy's energy was 0.3 eV from the measured one on average and up to 1.1 eV off, and five vacancies other than O's in compounds with a gap were 0.2 to 1.1 eV too low; no alloy or metallic compound was checked, and of magnetic compounds only two oxides, whose O vacancies were 0.3 and 0.9 eV too high."}, "notes": ["It is in an antiferromagnetic supercell of 80 atoms that repeats every 10.0 Å.", "In the compound the chemical potential of Gd is at most its element's, and wherever it is lower, the vacancy costs less by as much.", "Only the neutral defect was calculated, though in a crystal with a gap a charged one may cost less.", "An element's sites are numbered in the order in which the structure lists them.", "The remaining notes are on the crystal's structure and ground state.", "r²SCAN can choose the wrong magnetic order, or give one to a crystal that really has none."], "structure": {"cell": {"a": 3.682, "b": 5.452, "c": 6.823, "alpha": 91.61, "beta": 102.54, "gamma": 91.09}, "sites": [["Gd", "1a", 0, 0, 0], ["Gd", "2i", 0.3907, 0.4716, 0.728], ["Cu", "1b", 0, 0, 0.5], ["O", "2i", 0.1238, 0.796, 0.308], ["O", "2i", 0.1424, 0.2782, 0.3778], ["O", "2i", 0.4861, 0.7436, 0.9848]], "relaxed_in": "r²SCAN", "starting_structure": "a calculated one, made by putting other elements into a structure from the Materials Project or the Crystallography Open Database and relaxing it with the learned potential PET-OMat"}, "values": {"formation_energy_with_its_atom_put_in_its_element_eV": 11.97, "the_same_with_no_atom_moved_eV": 14.23, "element_as": "ferromagnetic hcp Gd (space group P6_3/mmc)", "change_of_net_moment_muB": 6.0}, "ground_state": {"method": "r²SCAN", "program": "our DFT code", "energy_above_hull_meV_per_atom": 14, "magnetic_order": "antiferromagnetic"}, "repeats": [{"of": "a vacancy", "report": ["Vacancy of Gd, by VASP in r²SCAN, with the atoms where our DFT code left them: 12.00 eV, against ferromagnetic hcp Gd (space group P6_3/mmc). It has a net moment of 6.00 μB.", "It ran on the relaxation's k-points, where it gave 11.98 eV, and takes the first calculation's correction for finer ones and for the crystal's own distortion. Its own bands weren't checked for crowding by electrons or holes.", "The repeat keeps the first calculation's atoms and supercell, so it doesn't show whether a lower form was missed, or test the supercell's size."]}], "notes_on_the_results": {"notes": ["Of the sites that DFT relaxed, the cheapest is Gd2.", "Relaxing moves the nearest atoms: 7 O by between 0.74 Å inwards and 0.29 Å outwards. That counts only the distance from the site, and the whole move is up to 1.21 Å. The distances that shorten by 0.4 Å or more, to under 3.6 Å, are 4 Gd–O from 2.90 to 2.45 Å, 1 O–O from 2.67 to 1.34 Å, 1 Gd–O from 4.50 to 3.51 Å, 1 O–O from 3.97 to 3.06 Å and 1 O–O from 3.89 to 3.39 Å.", "The crystal's gap in r²SCAN is 0.98 eV, and the vacancy leaves 1.0 empty states in it, about 0.6 eV above the valence band.", "The vacancy is set against the supercell relaxed without it, which lies 0.03 eV under the undistorted crystal. A learned potential (PET-OMat) gave DFT its first guess. It also pushed the atoms around this vacancy to look for other minima, and the lowest that it reached in that way led DFT to the form that counts. Such a search can miss a still lower one. Eight further starting structures for DFT, on one of the sites, had a new bond between two of the vacancy's anions, or one anion moved into the empty site. Those gave no clearly lower form. Also relaxed: Gd2 from a starting structure with bonded anions, 0.63 eV higher (its largest move is O's 1.24 Å and its shortest new contact is O–O at 1.35 Å); Gd2 from a starting structure with an anion in the empty site, 0.74 eV higher (its largest move is O's 2.91 Å, its shortest new contact is O–O at 1.45 Å and its highest filled level lies about 0.3 eV above the valence band); Gd2 from a starting structure with bonded anions, 1.11 eV higher (its largest move is O's 0.71 Å and its shortest new contact is O–O at 1.42 Å); Gd2 from its first guess, 1.12 eV higher; Gd2 from a starting structure with an anion in the empty site, 1.19 eV higher; Gd2 from a starting structure with bonded anions, 1.44 eV higher; Gd2 from a starting structure with an anion in the empty site, 3.50 eV higher; Gd2 from a starting structure with an anion in the empty site, 3.75 eV higher. A further site was relaxed only with that potential, which puts Gd1 higher, though it can misrank them.", "The remaining notes are on the crystal's structure and ground state.", "At its size, the gap in r²SCAN is typically 20 to 40% too narrow, by our tests, and can be under half the real one."]}, "run_times": {"this_property": ["The learned potential PET-OMat, relaxations of a supercell with a vacancy (79 atoms, 2 defect positions): 80 s on 16 vCPUs (AMD EPYC).", "Our DFT code, r²SCAN relaxation in a fixed cell, 12 runs (18 k-points, spin-polarised): from 4.5 min (80 atoms, 7 steps) to 12 min (79 atoms, 18 steps) on 16 vCPUs (AMD EPYC), summing to 92 min.", "Our DFT code, r²SCAN single point, 8 runs (spin-polarised): from 21 s (20 atoms, 72 k-points) to 6.2 min (79 atoms, 48 k-points) on 16 vCPUs (AMD EPYC), summing to 24 min.", "Together these used 31 vCPU-hours.", "Its runs, timed or not, include those on the perfect crystal, but not any shared ones behind its element's energy."]}}